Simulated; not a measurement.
{"film": "amorphous Ga–Zn oxide (Ga:Zn = 5:1)", "defect": "two H in an oxygen vacancy", "method": "Plane-wave PAW DFT in VASP 6.6.1, with the potentials In_d, Ga_d_GW, Zn, O and H, at 450 eV, in a periodic amorphous cell of about 72 metal atoms, made self-consistent at the one k-point (¼, ¼, ¼). Each run begins with a rough one in PBEsol, which in a charged cell gives a BRMIX warning, as it starts from neutral atoms. Every run is a single point at a structure that r²SCAN relaxed in our DFT code, in a cell that a learned potential had quenched. A defect's structure is a minimum from a search about one site. It needn't be the lowest there, nor its charge the stable one. The cell has one defect for about 100 O, and a uniform background cancels any charge. Its O are matched to the perfect film's by the least movement, which also names any vacant site, and a distance from the defect is from the nearest of that site and its H. r²SCAN and LAK are meta-GGAs, and HSE06 is a screened hybrid. A quadrupole coupling, as NMR sees it, is C_Q = eQV_zz/h, where V_zz is the largest principal value in size of the electric field gradient at the nucleus, with the atoms at rest and no spin. η is that tensor's asymmetry, from 0 to 1, and near 1 the sign of C_Q means little. Q is 2.85783 for ²H, −25.58 for ¹⁷O, 772 for ¹¹⁵In, 107 for ⁷¹Ga and 122 for ⁶⁷Zn, in mb (Pyykkö, Mol. Phys. 116, 1328, 2018), the last good to 8%. The cores are frozen, so their polarisation is left out. The atoms described are any H, any hydroxyl's O, the nearest metal to any H on metal and, where electrons are trapped, the nearby metal or pair of metals whose spheres gain most s electrons in r²SCAN. Beside an H, those must also match the metals that hold the electrons in our DFT code. If that leaves no O or no metal, the most changed one is added, which is that within 4 Å whose 1s level the defect moves most, up or down. In, Ga and Zn count as bonded to O within 2.65, 2.35 and 2.5 Å, and to H within 2.45, 2.2 and 2.25, and H to O within 1.3.", "film's_making": "The film is modelled by 8 cubic, periodic and stoichiometric cells of 174 atoms, with no surface and no hydrogen of their own. A learned potential cooled each from a melt, at 10 K/ps from 1,900 to 700 K, at no pressure. r²SCAN relaxed the cells to zero pressure, though a cube keeps a shear stress of about 1 GPa, and aged them: it put a vacancy (neutral, and +2) or a proton at each O, or a hydride beside each metal atom, relaxed, undid that and relaxed again, and kept any form that was over 0.04 eV lower with no O–O or metal–metal bond. A wider search can still find lower ones. A sputtered or ALD film isn't made so, and its structure may differ.", "known_errors": "Against PySCF's r²SCAN with all electrons in 11 small molecules, the gradients at In, Ga and Zn were on average 10 to 12% too small with the usual potentials, and 2 to 4% with semicore ones, which free the next s and p shells. With either they were about 4% too small at O, and 3% too large at H. In four cells of amorphous InGaZnO₄, semicore potentials raised In's by 10%, Ga's by 9% and Zn's by 4%. No value here is corrected for that. In five defects' cells with the usual potentials, a cutoff of 600 eV or four k-points moved an element's in r²SCAN by under 1% on average. No larger cell was tried, and no second code has repeated a film.", "lab_check": "Against seven measured couplings of Zn, Ga and O in crystalline oxides and hydroxides, r²SCAN's median miss was 20%, which misses our bar of 15%, LAK's 20% and HSE06's 18%. r²SCAN's were 20 to 26% too small at three Ga, 43% at the one Zn, and up to 17% too large at three O. With semicore potentials, which we tried afterwards, its median miss was 18%. We found none at In or H, or in a film.", "series": "Quadrupole couplings: pairs of H in oxygen vacancies in amorphous Ga–Zn oxide (Ga:Zn = 5:1)", "cell": {"name": "cell 4, site 169", "atoms_with_no_defect": "Ga60 Zn12 O102", "side_Å": 12.78, "film's_density_g/cm³": 5.2}, "charge": "0", "hydrogen_is": "two H on metals", "metals_about_the_vacant_site_in_the_perfect_film": "Ga3", "atoms_within_4_Å_of_the_defect_or_described_below,_by_their_numbers_in_this_cell,_xyz_in_Å": "the vacant site: -0.55 1.28 0.37; H 173: 0.00 0.00 0.00; H 174: -0.75 2.37 0.05; Ga 53: -2.17 2.23 0.60; Ga 37: -1.19 -0.67 0.71; O 127: 1.10 3.56 -0.63; O 132: -2.78 0.45 0.73; Ga 46: 1.45 2.76 1.03; O 120: 2.09 1.32 0.09; O 98: -1.01 -0.09 2.68; O 115: 0.49 2.63 2.55; O 172: -1.91 -1.81 -0.92; O 129: -3.45 2.99 -0.48; O 78: -2.23 2.83 2.42; O 163: -0.76 -2.50 1.15; Ga 59: -0.78 1.60 3.36; O 119: 2.86 -1.31 -0.65; Ga 11: 2.03 1.95 -1.66; O 103: 0.74 2.21 -2.99; O 168: -1.81 5.45 0.98; Ga 24: 3.34 -0.05 0.60; O 87: 2.61 -0.57 2.20; Ga 54: -0.97 -3.39 -0.68; Ga 16: -1.92 4.67 2.67; Ga 14: 1.40 5.31 -0.79; O 102: 0.78 -3.48 -1.25; O 114: -1.89 4.47 -2.91; Zn 67: -0.28 3.65 -3.52; Ga 1: -3.59 4.63 -1.26; Zn 64: 2.40 -3.02 -0.04; Zn 63: -4.36 1.25 -0.97; O 160: 2.61 0.53 -2.87", "about_this_form": ["The perfect film here is a lower form of the cell, to which the search for this defect led."], "nuclei": [{"nucleus": "²H of atom 173", "is": "an H on metal", "neighbours_(and_how_many_O_each_metal_has)": "Ga at 1.53 Å (4 O); nearest O at 2.48 and 2.79 Å", "C_Q_MHz": {"r²SCAN": 0.081, "LAK": 0.085, "HSE06": 0.081}, "η": {"r²SCAN": 0.02, "LAK": 0.02, "HSE06": 0.02}}, {"nucleus": "²H of atom 174", "is": "an H on metal", "neighbours_(and_how_many_O_each_metal_has)": "Ga at 1.52 Å (3 O); nearest O at 2.31 and 2.80 Å", "C_Q_MHz": {"r²SCAN": 0.087, "LAK": 0.091, "HSE06": 0.087}, "η": {"r²SCAN": 0.07, "LAK": 0.07, "HSE06": 0.07}}, {"nucleus": "¹⁷O of atom 120", "is": "the most changed O within 4 Å", "neighbours_(and_how_many_O_each_metal_has)": "Ga at 1.83 Å (4 O), Ga at 1.87 Å (5 O), Ga at 1.93 Å (5 O)", "from_the_defect_Å": 2.48, "in_the_perfect_film": "Ga at 1.83 Å (5 O), Ga at 1.83 Å (5 O), Ga at 1.91 Å (5 O)", "moved_from_there_Å": 0.13, "in_the_perfect_film_in_r²SCAN": {"C_Q_MHz": 6.11, "η": 0.36}, "C_Q_MHz": {"r²SCAN": 5.76, "LAK": 5.42, "HSE06": 5.92}, "η": {"r²SCAN": 0.3, "LAK": 0.34, "HSE06": 0.29}}, {"nucleus": "⁷¹Ga of atom 37", "is": "the nearest metal to an H on metal", "neighbours": "O at 1.94, 1.95, 2.06 and 2.12 Å; H at 1.53 Å; nearest metal Ga at 3.06 Å", "from_the_defect_Å": 1.53, "in_the_perfect_film": "O at 1.90, 1.94, 1.95, 2.00 and 2.11 Å; nearest metal Ga at 2.78 Å", "moved_from_there_Å": 0.19, "in_the_perfect_film_in_r²SCAN": {"C_Q_MHz": -20.6, "η": 0.48}, "C_Q_MHz": {"r²SCAN": -26.5, "LAK": -26.3, "HSE06": -27.0}, "η": {"r²SCAN": 0.8, "LAK": 0.82, "HSE06": 0.81}}, {"nucleus": "⁷¹Ga of atom 53", "is": "the nearest metal to an H on metal", "neighbours": "O at 1.84, 1.89 and 1.92 Å; H at 1.52 Å; nearest metal Zn at 2.87 Å", "from_the_defect_Å": 1.52, "in_the_perfect_film": "O at 1.81, 1.84, 1.89 and 1.89 Å; nearest metal Ga at 2.78 Å", "moved_from_there_Å": 0.14, "in_the_perfect_film_in_r²SCAN": {"C_Q_MHz": -20.4, "η": 0.45}, "C_Q_MHz": {"r²SCAN": -28.7, "LAK": -28.7, "HSE06": -29.3}, "η": {"r²SCAN": 0.52, "LAK": 0.52, "HSE06": 0.52}}], "other_atoms_within_4_Å": {"columns": "the atom (and its neighbours), its distance from the defect in Å, C_Q in MHz in the perfect film in r²SCAN, the same here in r²SCAN, LAK and HSE06, and η here in r²SCAN", "rows": ["O 127 (Ga3) 2.31 -4.21 4.97 4.68 5.10 0.69", "O 132 (Ga3Zn) 2.41 4.14 4.46 4.28 4.62 0.37", "Ga 46 (4 O, was 5 O) 2.44 -24.1 -20.7 -20.8 -21.7 0.81", "O 98 (Ga3) 2.72 6.31 6.43 6.07 6.62 0.07", "O 115 (Ga2Zn) 2.77 -4.55 -5.32 -5.05 -5.49 0.91", "O 172 (Ga3) 2.79 5.03 4.83 4.39 5.07 0.62", "O 129 (Ga2Zn) 2.82 5.98 5.42 5.03 5.63 0.92", "O 78 (Ga4) 2.83 3.47 3.05 2.94 3.14 0.65", "O 163 (Ga3Zn, was Ga3) 2.86 -4.93 -3.51 -3.35 -3.64 0.41", "Ga 59 (5 O) 3.01 31.1 25.5 25.9 26.5 0.28", "O 119 (Ga2Zn) 3.21 5.23 5.31 4.89 5.48 0.47", "Ga 11 (5 O) 3.27 -21.8 -16.7 -16.8 -17.4 0.43", "O 103 (Ga2Zn) 3.39 4.66 4.53 4.08 4.78 0.39", "O 168 (Ga3) 3.39 2.72 2.30 2.07 2.45 0.53", "Ga 24 (5 O) 3.40 -11.9 -11.2 -11.4 -11.7 0.30", "O 87 (Ga3, was Ga2) 3.46 4.67 5.13 4.85 5.25 0.62", "Ga 54 (5 O) 3.59 16.4 19.3 19.5 20.0 0.76", "Ga 16 (4 O) 3.68 -21.4 -18.1 -18.1 -19.0 0.35", "Ga 14 (4 O) 3.74 -31.0 -22.9 -23.0 -23.9 0.67", "O 102 (Ga2Zn) 3.78 -4.27 4.37 -4.13 4.56 0.99", "O 114 (Ga2Zn, was Ga3Zn) 3.80 -2.60 -2.80 -2.69 -2.89 0.69", "Zn 67 (4 O) 3.82 42.0 38.9 39.4 39.3 0.80", "Ga 1 (4 O, was 5 O) 3.85 23.4 28.5 28.8 29.5 0.81", "Zn 64 (4 O) 3.86 20.8 -20.6 -20.8 -21.4 0.94", "Zn 63 (5 O) 3.92 -11.9 -10.9 -11.0 -11.2 0.25", "O 160 (Ga3) 3.92 5.32 5.60 5.20 5.77 0.41"]}, "run_times": ["r²SCAN ground state, with core levels and field gradients, in VASP, 2 runs (174 to 175 atoms): 553 to 620 s each on 16 vCPUs (Intel Xeon).", "LAK ground state, with core levels and field gradients, in VASP (175 atoms): 571 s on 16 vCPUs (Intel Xeon).", "HSE06 ground state, with core levels and field gradients, in VASP (175 atoms): 3,490 s on 16 vCPUs (AMD EPYC)."]}